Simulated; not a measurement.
{"fragment": "CH3C", "formula": "C2H3", "face": "Ru(0001)", "about": "Part of a network of reactions for the thermal atomic layer deposition of Ru on itself. The slab was cut from the crystal at rev-vdW-DF2's lattice (a = 2.711, c = 4.276 Å), and is 6.4 Å thick, with its lowest 50% of atoms held. In rev-vdW-DF2's tests of this slab with Cl, CO and an adatom, a finer k-mesh than the energies' moved an energy of adsorption by up to 0.01 eV (0.5%), a wider cell (where the site was the same) by 0.01 eV (0.6%), and more held layers by 0.07 eV (3.3%), where the percentages are of those energies' mean size.", "method": "Plane-wave PAW DFT. rev-vdW-DF2 made the structures and vibrations, from starts that learned potentials proposed, and r²SCAN+rVV10, optB88-vdW and RPBE are single points on those structures. optB88-vdW is close kin to rev-vdW-DF2, so their agreement shows little, and RPBE has no dispersion, so it binds large fragments too weakly. A star marks what is adsorbed. Each fragment is alone in its cell on a clean face, where a film that grows is crowded and rough. Energies are electronic, with no zero-point energy unless they say so. The slab is Ru64, with its lowest 32 atoms held, in a cell of 1.02 nm² by 22.5 Å, with a dipole correction. Its k-mesh is 2×2 shifted for structures and 3×3 shifted for energies, which are extrapolated from a Gaussian smearing of 0.2 eV. Each energy had a search for lower electronic states. rev-vdW-DF2's also tested for a magnet, and the other methods have spin only where it found one. Free molecules and solids were relaxed in rev-vdW-DF2 too, in cells and meshes of their own, and each method has one cutoff for them and the slab. Atoms count as bonded within 1.22 times the sum of their covalent radii plus 0.1 Å, and hollows of different stacking aren't told apart. Wavenumbers are with the slab held still, so by the reduced mass the stretch of a bond to one of its atoms is too low, by up to about half where that atom is much the lighter.", "search": "The learned potential PET-MAD relaxed 40 starts, which were made by docking it at random sites. It then tried 16 changes to the lowest. Another learned potential relaxed 96 more starts. DFT relaxed 2 of the proposed structures.", "known_errors": ["Against 9 binding energies of H, O and small molecules on Ru, Rh and Ir, derived from measurements, the mean absolute error was 0.33 eV (29% of the mean size) in rev-vdW-DF2, 0.49 (43%) in r²SCAN+rVV10, 0.33 (29%) in optB88-vdW and 0.29 (25%) in RPBE. In rev-vdW-DF2, all of them were too strong. RPBE's error is mostly that of NH₃ and two alkanes, which it binds too weakly or not at all. In rev-vdW-DF2, 7 differences between them of over 0.2 eV (0.61 on average) were 25% off, and 100% had the right sign. So rev-vdW-DF2 missed our pass mark (0.2 eV and 25%, with differences under 50% off and 85% right in sign). Trends between faces are barely tested. No measured case had a halogen, a precursor or a large ligand, or was on Mo or a compound.", "A random 75 early fragments were searched again, about three times as hard and from another seed. In rev-vdW-DF2 that found a state over 0.1 eV lower (3% of a mean formation energy) in 6 of them, by at most 0.8 eV. The larger ones among them had had about 50 to 65 starts on PET-MAD, where later ones have 112."], "formation_energy_eV": {"reaction": "2 CH4(g) → CH3C* + 2.5 H2(g)", "rev-vdW-DF2": 0.8, "r²SCAN+rVV10": 0.89, "optB88-vdW": 0.83, "RPBE": 1.51, "range": "0.71 eV, 70% of their mean size (0.09 eV without RPBE)", "signs": "agree"}, "in_rev-vdW-DF2": {"bonded": "C to 3 Ru", "bonds_to_the_slab_Å": {"C1–Ru(s)": [2.02, 2.03, 2.03]}, "own_bonds_Å": {"C1–C2": 1.5, "C2–H3": 1.1, "C2–H4": 1.1, "C2–H5": 1.1}, "bader_charge_e": -0.41, "bader_charges_e": {"C1": -0.52, "C2": 0.02, "H3": 0.03, "H4": 0.03, "H5": 0.03}, "work_function_eV": {"clean": 5.3, "with_it": 4.95}, "d_band_centre_of_the_bonded_atoms_when_clean_eV": -1.46, "largest_move_of_a_slab_atom_Å": 0.11, "wavenumbers_cm-1": "45 131 140 372 406 409 948 948 1050 1323 1398 1399 2910 2980 2980", "poses_and_their_eV_above_it_on_the_structures_mesh": [["C to 3 Ru", 0.0], ["C to 3 Ru", 0.32]], "structure_Å": "C1 0.00 0.00 1.26; C2 -0.01 0.01 2.76; H3 0.94 0.40 3.15; H4 -0.15 -1.01 3.15; H5 -0.83 0.64 3.14; Ru(s) -1.43 -0.82 0.07; Ru(s) 1.42 -0.82 0.07; Ru(s) 0.00 1.65 0.07"}, "run_times": ["a search for a fragment's poses with the learned potential PET-MAD (69 atoms): 96 s on 16 vCPUs (AMD EPYC).", "relaxations with a learned potential, and not DFT (69 atoms): 9 s on one shared H100.", "rev-vdW-DF2 relaxation of a slab, 3 runs (64 to 69 atoms): 29 to 43 s each on 16 vCPUs (AMD EPYC).", "rev-vdW-DF2 single point on a slab, with a search for lower electronic states, 3 runs (64 to 69 atoms): 16 to 310 s each on 16 vCPUs (AMD EPYC).", "r²SCAN+rVV10 single point on a slab, with a search for lower electronic states, 2 runs (64 to 69 atoms): 114 to 130 s each on 16 vCPUs (AMD EPYC).", "optB88-vdW single point on a slab, with a search for lower electronic states, 2 runs (64 to 69 atoms): 32 to 43 s each on 16 vCPUs (AMD EPYC).", "RPBE single point on a slab, with a search for lower electronic states, 2 runs (64 to 69 atoms): 24 to 30 s each on 16 vCPUs (AMD EPYC).", "rev-vdW-DF2 force constants of an adsorbate by finite differences in the DFT code (69 atoms): 358 s on 16 vCPUs (AMD EPYC)."]}